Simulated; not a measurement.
{"formula": "PbTe", "space_group": "Fm-3m", "property": "the elastic constants, and the bulk, shear and Young's moduli, in a hybrid", "method": {"name": "small strains in a hybrid, starting from the crystal as relaxed in PBE0", "program": "dft", "run_in": "PBE0", "as_run": ["The DFT code strained the relaxed crystal in PBE0. Its stresses are corrected for a coarse k-mesh by runs of r²SCAN."], "in_general": "The crystal is strained slightly along each independent direction, in the hybrid that relaxed it and its own magnetic order. Each cell's atoms are relaxed on a coarse k-mesh, and r²SCAN's change of stress on a fine one corrects for that, except in a magnetic or correlated insulator, or where a strain nearly closes r²SCAN's gap. The moduli are Hill's means at 0 K. The DFT code relaxes the crystal and each strained cell's atoms, and gives the stresses. Our own scripts combine them and fit the constants."}, "notes": ["The DFT code strained the relaxed crystal in PBE0. Its stresses are corrected for a coarse k-mesh by runs of r²SCAN."], "caution": "Some of these results are doubtful; see the notes after them.", "structure": {"cell": {"a": 6.515}, "sites": [["Pb", "4a", 0, 0, 0], ["Te", "4b", 0.5, 0.5, 0.5]], "relaxed_in": "PBE0", "starting_structure": "a measured one from the Crystallography Open Database"}, "values": {"bulk_modulus_in_GPa": 43, "shear_modulus_in_GPa": 27, "Young's_modulus_in_GPa": 67}, "notes_on_the_results": {"notes": ["Elastic constants in GPa (atoms relaxed under strains of about 1%): C₁₁ = 116, C₁₂ = 5.7, C₄₄ = 15.8.", "A polycrystal, by Hill's mean: bulk modulus 42.6 GPa, shear modulus 26.9 GPa, Young's modulus 66.6 GPa, Poisson's ratio 0.24. The crystal is so anisotropic that the mean is only a rough guide, since Reuss's and Voigt's bounds put the shear modulus between 22.1 and 31.6 GPa.", "Held at the hybrid's lattice and not its own, and with its atoms relaxed, r²SCAN gives a bulk modulus of 43.9 GPa and a shear modulus of 26.9 GPa."]}, "run_times": {"this_calculation": ["r²SCAN relaxation in a fixed cell for the elastic constants, 3 runs (2 atoms, 7×7×7 k-mesh, 1 step): 2 to 8 s each on 4 vCPUs, summing to 18 s.", "PBE0 relaxation in a fixed cell for the elastic constants, 2 runs (2 atoms, 4×4×4 k-mesh, 1 step): 5 s each on 16 vCPUs (AMD EPYC).", "r²SCAN single point for the elastic constants, 4 runs (2 atoms): from 1 s (4×4×4 k-mesh) to 2 s (7×7×7 k-mesh) on 4 vCPUs (AMD EPYC), summing to 6 s.", "Together these used 4.3 vCPU-minutes."]}}